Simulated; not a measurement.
{"formula": "CrFe2Pt8", "space_group": "C2/m", "property": "plasma frequency and Fermi velocity", "method": {"name": "r²SCAN", "program": "The DFT code and BoltzTraP2 26.3.1", "known_error": "In our tests on 28 metals, its plasma frequencies missed the measured ones by 13% in the median and were mostly too high, most of all in the magnets Fe and FeSn, at 1.7 and 2.6 times the measured."}, "notes": ["BoltzTraP2 interpolated the bands from 7676 irreducible k-points. The sums over the Fermi surface are at 300 K, without spin–orbit coupling. The plasma frequency is Drude's, unscreened. All electrons are taken to have one mean free path λ, which isn't calculated. Correlations that make electrons heavier are left out.", "These are the figures of the magnetic order that is given, and can change much with that order.", "The remaining notes are on the crystal's structure and ground state.", "r²SCAN puts the magnetic metals Cr, Fe and Co too low in energy beside many of their compounds, so one that has been made can seem unstable, most of all where that element is among its competing phases.", "r²SCAN can give a metal moments that are too large, or that the real one lacks, and can choose the wrong order."], "structure": {"cell": {"a": 13.923, "b": 3.92, "c": 6.194, "beta": 106.55}, "sites": [["Cr", "2a", 0, 0, 0], ["Fe", "4i", 0.2752, 0, 0.3524], ["Pt", "4i", 0.0982, 0, 0.4571], ["Pt", "4i", 0.1809, 0, 0.9176], ["Pt", "4i", 0.3572, 0, 0.7993], ["Pt", "4i", 0.4537, 0, 0.2696]], "relaxed_in": "r²SCAN", "starting_structure": "a calculated one from the Alexandria database"}, "values": {"plasma_frequency_eV": 3.39, "rms_fermi_velocity_1e5_m_per_s": 3.07, "resistivity_times_mean_free_path_1e-16_ohm_m2": 15.1, "lowest_plasma_frequency_eV": 3.17, "highest_plasma_frequency_eV": 3.55, "resistivity_times_mean_free_path_along_best_axis_1e-16_ohm_m2": 12.9, "resistivity_times_mean_free_path_along_worst_axis_1e-16_ohm_m2": 18.5, "spin_polarisation_of_current_percent": 14}, "ground_state": {"method": "r²SCAN", "program": "dft", "energy_above_hull_meV_per_atom": 47, "magnetic_order": "ferrimagnetic"}, "notes_on_the_results": {"notes": ["The plasma frequency is 3.55 eV along b, 3.44 at 9° from c and 3.17 at 9° from the normal to the bc plane, with a root mean square of 3.39.", "The resistivity times λ is 12.9 × 10⁻¹⁶ Ω m² along b, 14.9 at 6° from c and 18.5 at 6° from the normal to the bc plane, with a harmonic mean of 15.1.", "The mean plasma frequency is 2.56 eV for the majority spin and 2.22 eV for the minority spin, which add in squares. In these sums the two spins have 0.23 and 0.46 states per eV and atom, with root-mean-square velocities of 3.99 and 2.46 × 10⁵ m/s. With one relaxation time, the current's spin polarisation is 14%, in favour of the majority spin."]}, "run_times": {"this_property": ["r²SCAN single point with band energies, 35 runs (11 atoms, 600 k-points, spin-polarised): from 27 s (bands at 315 k-points) to 1.9 min (bands at 404 k-points) on 16 vCPUs, summing to 29 min.", "BoltzTraP2, band interpolation and Boltzmann transport, 4 runs (11 atoms, 16 bands): from 5 s (128 irreducible k-points) to 60 s (2,799 irreducible k-points) on 4 vCPUs, summing to 82 s.", "BoltzTraP2, band interpolation and Boltzmann transport (11 atoms, 16 bands, 7,676 irreducible k-points): 5.5 min on 32 vCPUs (AMD EPYC).", "Together these used 11 vCPU-hours."]}}